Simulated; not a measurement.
{"material": "monolayer BiOCl on Bi(0001)", "family": "contacts to monolayer semiconductors", "design": {"channel": "BiOCl", "contact": "Bi", "face": null}, "system": "monolayer BiOCl on Bi(0001)", "channel": "BiOCl", "contact": "Bi", "contact_structure": "arsenic type", "contact_face": "(0001)", "method": "One unstrained sheet on a slab of the contact, relaxed in r²SCAN+rVV10 by our DFT code, with 0.1 eV of Gaussian smearing, from a structure that the learned potential PET-MAD had chosen and relaxed. The Fermi level and the electrostatic potential are from r²SCAN+rVV10 single points in our DFT code. The work of separation is from r²SCAN+rVV10 single points on the whole and its two parts, in our DFT code. The free sheet's HSE06 band edges, from our DFT code, with spin–orbit shifts from HSE06 runs with and without the coupling in our DFT code, are placed by the electrostatic potential at the sheet's innermost atoms. The values are the cells' weighted mean. The check against measurements used spin–orbit shifts from r²SCAN+rVV10 in VASP, and wasn't repeated with the shifts that are used here.", "check_against_measurements": {"summary": "Against published spectra of 18 monolayers on clean conductors (such as those of Bruix et al.), hole barriers were 0.20 eV off (root mean square, and 0.64 at worst), and the change from one channel to another 0.13 eV off, while three monolayer transistors' electron barriers (Xing et al. and Liu et al.) were 0.16 to 0.63 eV under the calculated ones. The change from one contact to another is much less sure: in those spectra it was 0.23 eV off, no better than predicting no change (0.20), and in devices, mostly of thicker flakes that were calculated as one sheet, it was 0.34 eV off against 0.42, a gain that rests on one laboratory's series, with only 5 of 14 large calculated changes measured at half their size or more. One more measured contact gave no result, as its relaxation didn't settle. A later comparison, with one spectrum each of MoSSe, WSSe, PtTe₂, phosphorene, arsenene and PbI₂ (such as that of Sakano et al.), was worse: their hole barriers were 0.38 eV off (0.73 for phosphorene), and a change of channel 0.41 eV, against 0.73 for predicting none. Beyond those, only the dichalcogenides of Mo and W, PtSe₂, InSe and GaSe were compared. The other properties, the metallic compounds and most of the other contacts weren't.", "properties": {"electron barrier": {"bar": "missed, with an error of 0.23 eV in a change of contact in spectra, against 0.20 for predicting no change, though it met the bar in devices and, over all the spectra, for a change of channel", "least_change_taken_as_resolved": "0.45 eV"}, "hole barrier": {"bar": "missed, with an error of 0.23 eV in a change of contact in spectra, against 0.20 for predicting no change, though it met the bar in devices and, over all the spectra, for a change of channel", "least_change_taken_as_resolved": "0.45 eV"}}, "failed": {"a barrier's change between two contacts, against spectra": "an error in a change of 0.23 eV, against a bar of 0.40 and 0.20 for predicting no change, though it beat that against devices"}}, "limits": "This is an ideal, clean and static contact to an undoped sheet, unlike a metal that is evaporated straight onto one. The free sheet's edges are moved rigidly, which leaves out the contact's screening of the gap and the mixing of their states. Barriers read from transistors can be far lower. Only pure Fe, Co and Ni have spin, and no charge density wave is looked for, though a contact's free top layer can relax into one. The sheet can shift one thin slab's work function by up to about 0.3 eV.", "caution": "Some of these results are doubtful; see the notes after them.", "definitions": "The electron barrier is the sheet's conduction edge less the Fermi level, and the hole barrier the Fermi level less its valence edge. The spacing is between the two facing planes of atoms. The work of separation parts the two without letting either relax.", "free_sheet": {"structure": "matlockite type", "lattice_A": [3.851, 3.851], "ionisation_energy_eV": 8.152, "electron_affinity_eV": 4.731}, "values": {"electron_barrier_eV": -0.28, "hole_barrier_eV": 3.702, "work_function_of_slab_underside_eV": 4.137, "vacuum_level_change_on_adding_sheet_eV": 0.338, "rigid_work_of_separation_J_per_m2": 0.267, "spacing_between_outer_planes_A": 2.955}, "cells": [{"contact_thickness": "6 planes", "contact_strains": [0.0226, -0.016], "area_A2": 89.0, "weight": 0.5, "values": {"electron_barrier_eV": -0.283, "hole_barrier_eV": 3.704, "work_function_of_slab_underside_eV": 4.138, "vacuum_level_change_on_adding_sheet_eV": 0.327, "rigid_work_of_separation_J_per_m2": 0.266, "spacing_between_outer_planes_A": 2.968}, "largest_force_eV_per_A": 0.03, "structure_from_learned_potential": {"cell_A": [[-7.703, 0.0, 0.0], [-3.851, -11.554, 0.0], [0.0, 0.0, 32.21]], "symbols": ["Bi", "Cl", "Bi", "O", "O", "Cl", "Bi", "Cl", "Bi", "O", "O", "Cl", "Bi", "Cl", "Bi", "O", "O", "Cl", "Bi", "Cl", "Bi", "O", "O", "Cl", "Bi", "Cl", "Bi", "O", "O", "Cl", "Bi", "Cl", "Bi", "O", "O", "Cl", "Bi", "Bi", "Bi", "Bi", "Bi", "Bi", "Bi", "Bi", "Bi", "Bi", "Bi", "Bi", "Bi", "Bi", "Bi", "Bi", "Bi", "Bi", "Bi", "Bi", "Bi", "Bi", "Bi", "Bi", "Bi", "Bi", "Bi", "Bi", "Bi", "Bi"], "positions_A": [[-17.156, -15.172, 23.818], [-15.228, -13.248, 25.21], [-15.232, -13.246, 21.288], [-17.158, -13.246, 22.54], [-15.23, -15.173, 22.539], [-17.148, -15.179, 19.823], [-17.155, -11.32, 23.821], [-15.229, -9.394, 25.21], [-15.232, -9.396, 21.289], [-17.16, -9.395, 22.543], [-15.231, -11.321, 22.547], [-17.127, -11.321, 19.827], [-13.306, -15.172, 23.818], [-11.377, -13.249, 25.209], [-11.38, -13.247, 21.298], [-13.303, -13.246, 22.54], [-11.378, -15.171, 22.538], [-13.31, -15.164, 19.826], [-13.308, -11.32, 23.82], [-11.378, -9.394, 25.21], [-11.381, -9.396, 21.3], [-13.302, -9.395, 22.543], [-11.378, -11.32, 22.539], [-13.334, -11.316, 19.842], [-13.307, -7.468, 23.818], [-11.377, -5.542, 25.209], [-11.38, -5.543, 21.294], [-13.304, -5.543, 22.539], [-11.378, -7.469, 22.538], [-13.327, -7.475, 19.839], [-9.453, -7.468, 23.819], [-7.525, -5.542, 25.209], [-7.529, -5.546, 21.289], [-9.454, -5.543, 22.538], [-7.528, -7.467, 22.544], [-9.43, -7.469, 19.825], [-7.561, -4.655, 16.929], [-3.702, -2.293, 16.943], [0.127, -0.015, 16.9], [-7.55, -9.254, 16.949], [-3.719, -6.915, 16.908], [-2.47, 0.003, 15.328], [-10.14, -9.242, 15.356], [-6.315, -6.956, 15.332], [-2.449, -4.601, 15.343], [-6.292, -2.339, 15.354], [-1.284, -2.311, 12.78], [-5.135, 0.0, 12.78], [-5.135, -9.244, 12.78], [-8.987, -6.933, 12.78], [-5.135, -4.622, 12.78], [-7.703, -9.244, 11.188], [-3.852, -6.933, 11.188], [-7.703, -4.622, 11.188], [-3.852, -2.311, 11.188], [0.0, 0.0, 11.188], [-2.568, 0.0, 8.602], [-10.271, -9.244, 8.602], [-6.419, -6.933, 8.602], [-2.568, -4.622, 8.602], [-6.419, -2.311, 8.602], [-8.987, -6.933, 7.0], [-5.135, -4.622, 7.0], [-1.284, -2.311, 7.0], [-5.135, 0.0, 7.0], [-5.135, -9.244, 7.0]]}, "structure_after_dft": {"cell_A": [[-7.703, 0.0, 0.0], [-3.851, -11.554, 0.0], [0.0, 0.0, 32.21]], "symbols": ["Bi", "Cl", "Bi", "O", "O", "Cl", "Bi", "Cl", "Bi", "O", "O", "Cl", "Bi", "Cl", "Bi", "O", "O", "Cl", "Bi", "Cl", "Bi", "O", "O", "Cl", "Bi", "Cl", "Bi", "O", "O", "Cl", "Bi", "Cl", "Bi", "O", "O", "Cl", "Bi", "Bi", "Bi", "Bi", "Bi", "Bi", "Bi", "Bi", "Bi", "Bi", "Bi", "Bi", "Bi", "Bi", "Bi", "Bi", "Bi", "Bi", "Bi", "Bi", "Bi", "Bi", "Bi", "Bi", "Bi", "Bi", "Bi", "Bi", "Bi", "Bi"], "positions_A": [[-17.158, -15.174, 23.79], [-15.233, -13.25, 25.173], [-15.233, -13.246, 21.254], [-17.164, -13.248, 22.521], [-15.233, -15.177, 22.522], [-17.153, -15.182, 19.868], [-17.155, -11.323, 23.791], [-15.233, -9.396, 25.173], [-15.233, -9.397, 21.251], [-17.167, -9.397, 22.522], [-15.234, -11.323, 22.528], [-17.124, -11.324, 19.855], [-13.308, -15.174, 23.79], [-11.382, -13.249, 25.173], [-11.381, -13.25, 21.271], [-13.302, -13.248, 22.522], [-11.381, -15.171, 22.52], [-13.318, -15.165, 19.872], [-13.311, -11.323, 23.79], [-11.382, -9.397, 25.173], [-11.381, -9.397, 21.275], [-13.3, -9.397, 22.523], [-11.381, -11.322, 22.518], [-13.35, -11.319, 19.877], [-13.31, -7.471, 23.79], [-11.382, -5.546, 25.173], [-11.381, -5.543, 21.266], [-13.305, -5.546, 22.521], [-11.381, -7.472, 22.518], [-13.34, -7.48, 19.874], [-9.453, -7.471, 23.79], [-7.53, -5.544, 25.172], [-7.53, -5.548, 21.258], [-9.458, -5.545, 22.521], [-7.531, -7.468, 22.526], [-9.429, -7.468, 19.859], [-7.577, -4.666, 16.904], [-3.718, -2.269, 16.921], [0.11, -0.013, 16.865], [-7.562, -9.252, 16.934], [-3.737, -6.894, 16.875], [-2.49, 0.015, 15.275], [-10.151, -9.231, 15.312], [-6.334, -6.956, 15.281], [-2.466, -4.582, 15.296], [-6.308, -2.338, 15.307], [-1.284, -2.311, 12.786], [-5.135, 0.0, 12.786], [-5.135, -9.244, 12.786], [-8.987, -6.933, 12.786], [-5.135, -4.622, 12.786], [-7.703, -9.244, 11.191], [-3.852, -6.933, 11.191], [-7.703, -4.622, 11.191], [-3.852, -2.311, 11.191], [0.0, 0.0, 11.191], [-2.568, 0.0, 8.693], [-10.271, -9.244, 8.693], [-6.419, -6.933, 8.693], [-2.568, -4.622, 8.693], [-6.419, -2.311, 8.693], [-8.987, -6.933, 7.084], [-5.135, -4.622, 7.084], [-1.284, -2.311, 7.084], [-5.135, 0.0, 7.084], [-5.135, -9.244, 7.084]]}}, {"contact_thickness": "8 planes", "contact_strains": [0.0226, -0.016], "area_A2": 89.0, "weight": 0.5, "values": {"electron_barrier_eV": -0.277, "hole_barrier_eV": 3.699, "work_function_of_slab_underside_eV": 4.135, "vacuum_level_change_on_adding_sheet_eV": 0.349, "rigid_work_of_separation_J_per_m2": 0.269, "spacing_between_outer_planes_A": 2.943}, "largest_force_eV_per_A": 0.008, "structure_from_learned_potential": {"cell_A": [[-7.703, 0.0, 0.0], [-3.851, -11.554, 0.0], [0.0, 0.0, 36.332]], "symbols": ["Bi", "Cl", "Bi", "O", "O", "Cl", "Bi", "Cl", "Bi", "O", "O", "Cl", "Bi", "Cl", "Bi", "O", "O", "Cl", "Bi", "Cl", "Bi", "O", "O", "Cl", "Bi", "Cl", "Bi", "O", "O", "Cl", "Bi", "Cl", "Bi", "O", "O", "Cl", "Bi", "Bi", "Bi", "Bi", "Bi", "Bi", "Bi", "Bi", "Bi", "Bi", "Bi", "Bi", "Bi", "Bi", "Bi", "Bi", "Bi", "Bi", "Bi", "Bi", "Bi", "Bi", "Bi", "Bi", "Bi", "Bi", "Bi", "Bi", "Bi", "Bi", "Bi", "Bi", "Bi", "Bi", "Bi", "Bi", "Bi", "Bi", "Bi", "Bi"], "positions_A": [[-13.304, -12.595, 27.943], [-11.377, -10.67, 29.332], [-11.379, -10.67, 25.415], [-13.304, -10.671, 26.664], [-11.377, -12.596, 26.664], [-13.307, -12.6, 23.951], [-13.302, -8.743, 27.942], [-11.377, -6.819, 29.332], [-11.379, -6.819, 25.411], [-13.307, -6.818, 26.664], [-11.378, -8.745, 26.668], [-13.282, -8.744, 23.951], [-9.452, -12.596, 27.943], [-7.526, -10.67, 29.332], [-7.528, -10.672, 25.419], [-9.451, -10.67, 26.664], [-7.526, -12.594, 26.665], [-9.446, -12.593, 23.947], [-9.454, -8.744, 27.942], [-7.526, -6.819, 29.331], [-7.529, -6.819, 25.421], [-9.449, -6.818, 26.666], [-7.526, -8.744, 26.661], [-9.475, -8.741, 23.959], [-9.454, -4.892, 27.943], [-7.526, -2.966, 29.332], [-7.528, -2.967, 25.422], [-9.45, -2.966, 26.665], [-7.526, -4.892, 26.661], [-9.48, -4.894, 23.962], [-5.599, -4.892, 27.942], [-3.673, -2.967, 29.332], [-3.676, -2.968, 25.413], [-5.602, -2.966, 26.664], [-3.675, -4.891, 26.669], [-5.576, -4.894, 23.951], [-7.577, -4.613, 21.03], [-3.707, -2.337, 21.066], [0.142, 0.024, 21.057], [-7.573, -9.269, 21.04], [-3.697, -6.931, 21.074], [-2.45, -0.028, 19.468], [-10.165, -9.232, 19.455], [-6.291, -6.944, 19.483], [-2.469, -4.634, 19.45], [-6.297, -2.294, 19.473], [-1.284, -2.311, 16.909], [-5.135, 0.0, 16.909], [-5.135, -9.244, 16.909], [-8.987, -6.933, 16.909], [-5.135, -4.622, 16.909], [-7.703, -9.244, 15.315], [-3.852, -6.933, 15.315], [-7.703, -4.622, 15.315], [-3.852, -2.311, 15.315], [0.0, 0.0, 15.315], [-2.568, 0.0, 12.78], [-10.271, -9.244, 12.78], [-6.419, -6.933, 12.78], [-2.568, -4.622, 12.78], [-6.419, -2.311, 12.78], [-8.987, -6.933, 11.188], [-5.135, -4.622, 11.188], [-1.284, -2.311, 11.188], [-5.135, 0.0, 11.188], [-5.135, -9.244, 11.188], [-7.703, -9.244, 8.606], [-3.852, -6.933, 8.606], [-7.703, -4.622, 8.606], [-3.852, -2.311, 8.606], [0.0, 0.0, 8.606], [-2.568, -4.622, 7.0], [-6.419, -2.311, 7.0], [-2.568, 0.0, 7.0], [-10.271, -9.244, 7.0], [-6.419, -6.933, 7.0]]}, "structure_after_dft": {"cell_A": [[-7.703, 0.0, 0.0], [-3.851, -11.554, 0.0], [0.0, 0.0, 36.332]], "symbols": ["Bi", "Cl", "Bi", "O", "O", "Cl", "Bi", "Cl", "Bi", "O", "O", "Cl", "Bi", "Cl", "Bi", "O", "O", "Cl", "Bi", "Cl", "Bi", "O", "O", "Cl", "Bi", "Cl", "Bi", "O", "O", "Cl", "Bi", "Cl", "Bi", "O", "O", "Cl", "Bi", "Bi", "Bi", "Bi", "Bi", "Bi", "Bi", "Bi", "Bi", "Bi", "Bi", "Bi", "Bi", "Bi", "Bi", "Bi", "Bi", "Bi", "Bi", "Bi", "Bi", "Bi", "Bi", "Bi", "Bi", "Bi", "Bi", "Bi", "Bi", "Bi", "Bi", "Bi", "Bi", "Bi", "Bi", "Bi", "Bi", "Bi", "Bi", "Bi"], "positions_A": [[-13.32, -12.596, 27.85], [-11.393, -10.672, 29.236], [-11.394, -10.668, 25.317], [-13.322, -10.67, 26.581], [-11.393, -12.599, 26.581], [-13.327, -12.604, 23.934], [-13.316, -8.745, 27.851], [-11.393, -6.819, 29.237], [-11.394, -6.818, 25.31], [-13.328, -6.819, 26.584], [-11.395, -8.748, 26.588], [-13.288, -8.745, 23.924], [-9.467, -12.596, 27.85], [-7.542, -10.67, 29.236], [-7.542, -10.672, 25.327], [-9.465, -10.67, 26.582], [-7.542, -12.592, 26.583], [-9.462, -12.59, 23.931], [-9.471, -8.744, 27.85], [-7.543, -6.819, 29.238], [-7.542, -6.819, 25.336], [-9.46, -6.819, 26.585], [-7.541, -8.743, 26.579], [-9.502, -8.736, 23.943], [-9.472, -4.893, 27.851], [-7.542, -2.966, 29.237], [-7.542, -2.966, 25.331], [-9.463, -2.968, 26.583], [-7.541, -4.894, 26.578], [-9.509, -4.898, 23.945], [-5.613, -4.893, 27.852], [-3.69, -2.965, 29.236], [-3.691, -2.97, 25.314], [-5.622, -2.967, 26.582], [-3.692, -4.891, 26.59], [-5.579, -4.893, 23.922], [-7.602, -4.599, 20.951], [-3.724, -2.354, 21.01], [0.12, 0.048, 20.996], [-7.598, -9.282, 20.963], [-3.714, -6.925, 21.03], [-2.47, -0.04, 19.39], [-10.195, -9.216, 19.372], [-6.302, -6.941, 19.413], [-2.499, -4.639, 19.366], [-6.313, -2.275, 19.398], [-1.284, -2.311, 16.93], [-5.135, 0.0, 16.93], [-5.135, -9.244, 16.93], [-8.987, -6.933, 16.93], [-5.135, -4.622, 16.93], [-7.703, -9.244, 15.326], [-3.852, -6.933, 15.326], [-7.703, -4.622, 15.326], [-3.852, -2.311, 15.326], [0.0, 0.0, 15.326], [-2.568, 0.0, 12.895], [-10.271, -9.244, 12.895], [-6.419, -6.933, 12.895], [-2.568, -4.622, 12.895], [-6.419, -2.311, 12.895], [-8.987, -6.933, 11.293], [-5.135, -4.622, 11.293], [-1.284, -2.311, 11.293], [-5.135, 0.0, 11.293], [-5.135, -9.244, 11.293], [-7.703, -9.244, 8.83], [-3.852, -6.933, 8.83], [-7.703, -4.622, 8.83], [-3.852, -2.311, 8.83], [0.0, 0.0, 8.83], [-2.568, -4.622, 7.22], [-6.419, -2.311, 7.22], [-2.568, 0.0, 7.22], [-10.271, -9.244, 7.22], [-6.419, -6.933, 7.22]]}}], "notes_on_the_results": {"notes": ["in the slab's own method the sheet's conduction edge lies at −0.07 eV from the Fermi level, so with 0.1 eV of smearing electrons enter that band and hold the Fermi level there; the electron barrier uses HSE06's edge with its spin–orbit shift, which lies at −0.21 eV from that one", "a negative electron barrier means that there is none, and its size is overstated, by up to 0.21 eV, since in the slab's own method, which has no spin–orbit coupling, that band begins to fill so much later"]}, "run_times": ["starting structure from the learned potential PET-MAD, 2 runs (66 to 76 atoms): 43 to 69 s each on 16 vCPUs (AMD EPYC).", "r²SCAN+rVV10 relaxation in our DFT code, 2 runs (66 to 76 atoms): 307 to 763 s each on 16 vCPUs (AMD EPYC).", "r²SCAN+rVV10 single point in our DFT code (66 atoms): 136 s on 16 vCPUs (AMD EPYC).", "r²SCAN+rVV10 single points on the whole and its two parts in our DFT code, 2 runs (66 to 76 atoms): 221 to 222 s each on 16 vCPUs (AMD EPYC, Intel Xeon).", "r²SCAN+rVV10 single point in our DFT code (76 atoms): 98 s on 60 vCPUs (AMD EPYC).", "HSE06 run on the free sheet of BiOCl for its spin–orbit shifts, without the coupling, started from r²SCAN, in our DFT code (6 atoms): 737 s on 16 vCPUs (Intel Xeon).", "HSE06 run on the free sheet of BiOCl for its spin–orbit shifts, with the coupling, started from r²SCAN, in our DFT code (6 atoms): 1,462 s on 16 vCPUs (Intel Xeon)."]}